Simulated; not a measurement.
{"formula": "Zr4NbGa3", "space_group": "I4/mcm", "property": "surface energy and work function", "of": {"face": "(1 0 1)", "termination": "Zr, with Ga at 0.37 Å beneath it as cut"}, "method": {"name": "r²SCAN on a slab", "program": "dft", "known_error": "In our r²SCAN tests on four faces of Fe and Ni, work functions were 0.25 to 1.0 eV too low, and Fe's mean surface energy matched measurement; other magnets' are untested."}, "notes": ["The slab was started in the crystal's magnetic order, and no other was tried at the face.", "The surface stress is rough: in our test on one face of a metal, it went from 0.8 to 1.9 N/m with the mesh and the thickness.", "The moments are sizes, for each element's outermost atoms, however deep those lie. Each is within a sphere whose radius is about 0.4 of its atom's shortest bond, so a change in that bond at the face changes the value by that alone.", "The cut breaks 21.6 Zr–Ga (2.87 to 3.07 Å), 15.4 Zr–Zr (3.18 to 3.59 Å), 6.2 Zr–Nb (3.40 Å), 3.1 Nb–Ga (2.75 Å), 1.5 Ga–Ga (2.66 Å) and 1.5 Nb–Nb (2.66 Å) bonds per nm², for the two new faces together.", "The slab is bare and stoichiometric. A learned potential (PET-OMat) chose its cut and starting positions, from which r²SCAN relaxed it. A reconstruction may have been missed, and no other thickness was tried."], "caution": "The crystal's structure or ground state is in some doubt; see the notes after the results.", "structure": {"cell": {"a": 10.781, "c": 5.317}, "sites": [["Zr", "16k", 0.0811, 0.2212, 0], ["Nb", "4b", 0, 0.5, 0.25], ["Ga", "4a", 0, 0, 0.25], ["Ga", "8h", 0.1581, 0.6581, 0]], "relaxed_in": "r²SCAN", "starting_structure": "a calculated one from the Materials Project", "slab": {"atoms": 96, "thickness_A": 14.3, "surface_cell": {"a": 10.78, "b": 12.02, "gamma": 90.0}}}, "values": {"surface_energy_J_per_m2": 1.91, "work_function_eV": 3.63, "tensile_surface_stress_averaged_over_directions_N_per_m": 1.1, "outer_atoms_move_out_from_slab_middle_A": {"Zr": -0.22}, "moment_within_spheres_of_topmost_atoms_μB": {"Zr": 0.43}, "their_moment_within_spheres_in_the_crystal_μB": {"Zr": 0.33}}, "ground_state": {"method": "r²SCAN", "program": "dft", "energy_above_hull_meV_per_atom": 1, "magnetic_order": "antiferromagnetic", "kind_of_order_is_decided_in_this_method": false}, "notes_on_the_results": {"notes": ["The remaining notes are on the crystal's structure and ground state.", "The magnetic order is undecided, since the lowest states are too close to rank with confidence. DFT often gives a metal weak moments that the real one lacks, so this one's may not be real."]}, "run_times": {"this_property": ["The learned potential PET-OMat, first guess at the structure, which DFT may not use (32 atoms): 8 s on 4 vCPUs (AMD EPYC).", "The learned potential PET-OMat, screening and relaxations of candidate slabs, 4 runs (at most 96 atoms): from 55 s (1 face) to 1.8 min (8 faces) on 16 vCPUs, summing to 5.1 min.", "r²SCAN relaxation in a fixed cell, 3 runs (spin-polarised, cell with vacuum): from 2.9 min (32 atoms, 28 k-points, 5 steps) to 7.1 min (96 atoms, 12 k-points, 6 steps) on 16 vCPUs (AMD EPYC), summing to 14 min.", "r²SCAN single point, 6 runs (spin-polarised): from 85 s (32 atoms, 462 k-points) to 14 min (96 atoms, 30 k-points, cell with vacuum) on 16 vCPUs (AMD EPYC), summing to 31 min.", "Together these used 13 vCPU-hours.", "These runs were for 3 cuts of its faces together."]}}